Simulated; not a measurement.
{"formula": "C9H20ClO3PV", "space_group": "P-1", "property": "electric field gradients and quadrupole couplings", "method": {"name": "r²SCAN+rVV10", "program": "dft", "known_error": "In our tests on 74 crystals, none a known magnet or with a U, 83 quadrupole couplings lay typically 10% from the measured ones, but small ones can be far off, and in four salts with nearly degenerate d orbitals Fe's Mössbauer splittings were mostly 1.6 to 3 times too large."}, "notes": ["The gradients are for atoms at rest. Vzz is the tensor's principal value of largest size. A coupling is the size of eQVzz/h, for the isotope's tabulated quadrupole moment Q (Stone, IAEA, INDC(NDS)-0833, 2021). A site's number counts its element's sites in the structure's order.", "The gradients are those of the magnetic state, whose order, uneven filling of the orbitals or slight distortion can give a site a gradient or an asymmetry that the structure's symmetry forbids. Where it makes a site's atoms differ, the largest is given. An NQR line leaves out the hyperfine field of that order, which would split it.", "Our tests had no ²H. Where water or a CH₃, NH₃ or NH₄ group turns, a measured coupling is an average, and can be far smaller.", "The remaining notes are on the crystal's structure and ground state.", "Without a U, the gap in r²SCAN+rVV10 of a compound with moments on an open d shell can be several times too narrow.", "r²SCAN+rVV10 can choose the wrong magnetic order, or give one to a crystal that really has none."], "caution": "Some of these results are doubtful; see the notes after them.", "structure": {"cell": {"a": 8.308, "b": 8.732, "c": 10.022, "alpha": 118.86, "beta": 100.99, "gamma": 92.31}, "sites": [["V", "2i", 0.1165, 0.0024, 0.1473], ["H", "2i", 0.0037, 0.6431, 0.264], ["H", "2i", 0.051, 0.3919, 1.0063], ["H", "2i", 0.1067, 0.4352, 0.6416], ["H", "2i", 0.1738, 0.52, 0.8458], ["H", "2i", 0.1073, 0.7223, 0.6382], ["H", "2i", 0.1892, 0.4359, 0.1832], ["H", "2i", 0.1776, 0.8343, 0.4468], ["H", "2i", 0.1989, 0.1672, 0.571], ["H", "2i", 0.2608, 0.4875, 1.0518], ["H", "2i", 0.2438, 0.8051, 0.8252], ["H", "2i", 0.3077, 0.6631, 0.653], ["H", "2i", 0.3633, 0.7481, 0.4718], ["H", "2i", 0.3707, -0.0335, 0.5048], ["H", "2i", 0.4299, 0.2889, 0.1817], ["H", "2i", 0.4392, 0.399, 0.6886], ["H", "2i", 0.4469, 0.4302, 0.8773], ["H", "2i", 0.4337, -0.022, 0.7601], ["H", "2i", 0.4174, 0.071, 1.0275], ["H", "2i", 0.4913, 0.251, 1.0092], ["H", "2i", 0.4966, 0.2327, 0.7323], ["C", "2i", 0.1199, 0.4005, 0.7337], ["C", "2i", 0.1787, 0.3931, 1.0595], ["C", "2i", 0.2302, 0.256, 0.6987], ["C", "2i", 0.2252, 0.2084, 0.9833], ["C", "2i", 0.2368, 0.7712, 0.7039], ["C", "2i", 0.304, 0.8665, 0.5181], ["C", "2i", 0.3057, 0.9264, 0.6894], ["C", "2i", 0.4023, 0.2053, 1.0547], ["C", "2i", 0.4145, 0.3322, 0.7524], ["P", "2i", 0.184, 0.1054, 0.7665], ["O", "2i", 0.0024, 0.9679, 0.2905], ["O", "2i", 0.1083, 0.0933, 0.9976], ["O", "2i", 0.239, 0.8595, 0.1008], ["Cl", "2i", 0.2564, 0.2659, 0.3628]], "relaxed_in": "r²SCAN+rVV10", "starting_structure": "a measured one from the Crystallography Open Database"}, "values": {"sites": {"V": {"Vzz_1e21_V_per_m2": 5.45, "asymmetry": 0.07, "isotope": "51V", "quadrupole_coupling_size_MHz": 6.85, "highest_NQR_line_MHz": 1.47}, "H1": {"Vzz_1e21_V_per_m2": 2.83, "asymmetry": 0.03, "isotope": "2H", "quadrupole_coupling_size_MHz": 0.195, "highest_NQR_line_MHz": 0.148}, "H2": {"Vzz_1e21_V_per_m2": 2.78, "asymmetry": 0.04, "isotope": "2H", "quadrupole_coupling_size_MHz": 0.192, "highest_NQR_line_MHz": 0.146}, "H3": {"Vzz_1e21_V_per_m2": 2.78, "asymmetry": 0.02, "isotope": "2H", "quadrupole_coupling_size_MHz": 0.192, "highest_NQR_line_MHz": 0.145}, "H4": {"Vzz_1e21_V_per_m2": 2.76, "asymmetry": 0.04, "isotope": "2H", "quadrupole_coupling_size_MHz": 0.191, "highest_NQR_line_MHz": 0.145}, "H5": {"Vzz_1e21_V_per_m2": 2.73, "asymmetry": 0.03, "isotope": "2H", "quadrupole_coupling_size_MHz": 0.188, "highest_NQR_line_MHz": 0.143}, "H6": {"Vzz_1e21_V_per_m2": 2.73, "asymmetry": 0.03, "isotope": "2H", "quadrupole_coupling_size_MHz": 0.188, "highest_NQR_line_MHz": 0.143}, "H7": {"Vzz_1e21_V_per_m2": 2.81, "asymmetry": 0.04, "isotope": "2H", "quadrupole_coupling_size_MHz": 0.194, "highest_NQR_line_MHz": 0.147}, "H8": {"Vzz_1e21_V_per_m2": 2.55, "asymmetry": 0.02, "isotope": "2H", "quadrupole_coupling_size_MHz": 0.176, "highest_NQR_line_MHz": 0.133}, "H9": {"Vzz_1e21_V_per_m2": 2.81, "asymmetry": 0.02, "isotope": "2H", "quadrupole_coupling_size_MHz": 0.194, "highest_NQR_line_MHz": 0.147}, "H10": {"Vzz_1e21_V_per_m2": 2.73, "asymmetry": 0.03, "isotope": "2H", "quadrupole_coupling_size_MHz": 0.189, "highest_NQR_line_MHz": 0.143}, "H11": {"Vzz_1e21_V_per_m2": 2.78, "asymmetry": 0.04, "isotope": "2H", "quadrupole_coupling_size_MHz": 0.192, "highest_NQR_line_MHz": 0.146}, "H12": {"Vzz_1e21_V_per_m2": 2.79, "asymmetry": 0.04, "isotope": "2H", "quadrupole_coupling_size_MHz": 0.193, "highest_NQR_line_MHz": 0.146}, "H13": {"Vzz_1e21_V_per_m2": 2.81, "asymmetry": 0.04, "isotope": "2H", "quadrupole_coupling_size_MHz": 0.194, "highest_NQR_line_MHz": 0.148}, "H14": {"Vzz_1e21_V_per_m2": 2.78, "asymmetry": 0.04, "isotope": "2H", "quadrupole_coupling_size_MHz": 0.192, "highest_NQR_line_MHz": 0.146}, "H15": {"Vzz_1e21_V_per_m2": 2.78, "asymmetry": 0.02, "isotope": "2H", "quadrupole_coupling_size_MHz": 0.192, "highest_NQR_line_MHz": 0.145}, "H16": {"Vzz_1e21_V_per_m2": 2.84, "asymmetry": 0.04, "isotope": "2H", "quadrupole_coupling_size_MHz": 0.196, "highest_NQR_line_MHz": 0.149}, "H17": {"Vzz_1e21_V_per_m2": 2.64, "asymmetry": 0.01, "isotope": "2H", "quadrupole_coupling_size_MHz": 0.182, "highest_NQR_line_MHz": 0.137}, "H18": {"Vzz_1e21_V_per_m2": 2.83, "asymmetry": 0.04, "isotope": "2H", "quadrupole_coupling_size_MHz": 0.196, "highest_NQR_line_MHz": 0.149}, "H19": {"Vzz_1e21_V_per_m2": 2.76, "asymmetry": 0.04, "isotope": "2H", "quadrupole_coupling_size_MHz": 0.191, "highest_NQR_line_MHz": 0.145}, "H20": {"Vzz_1e21_V_per_m2": 2.76, "asymmetry": 0.04, "isotope": "2H", "quadrupole_coupling_size_MHz": 0.191, "highest_NQR_line_MHz": 0.145}, "C1": {"Vzz_1e21_V_per_m2": 1.25, "asymmetry": 0.15}, "C2": {"Vzz_1e21_V_per_m2": 0.98, "asymmetry": 0.34}, "C3": {"Vzz_1e21_V_per_m2": -0.95, "asymmetry": 0.81}, "C4": {"Vzz_1e21_V_per_m2": 3.8, "asymmetry": 0.24}, "C5": {"Vzz_1e21_V_per_m2": 1.2, "asymmetry": 0.06}, "C6": {"Vzz_1e21_V_per_m2": 1.18, "asymmetry": 0.15}, "C7": {"Vzz_1e21_V_per_m2": 0.79, "asymmetry": 0.82}, "C8": {"Vzz_1e21_V_per_m2": 1.05, "asymmetry": 0.55}, "C9": {"Vzz_1e21_V_per_m2": 1.01, "asymmetry": 0.3}, "P": {"Vzz_1e21_V_per_m2": 4.34, "asymmetry": 0.25}, "O1": {"Vzz_1e21_V_per_m2": 9.21, "asymmetry": 0.3, "isotope": "17O", "quadrupole_coupling_size_MHz": 5.7, "highest_NQR_line_MHz": 1.68}, "O2": {"Vzz_1e21_V_per_m2": 14.5, "asymmetry": 0.55, "isotope": "17O", "quadrupole_coupling_size_MHz": 8.96, "highest_NQR_line_MHz": 2.55}, "O3": {"Vzz_1e21_V_per_m2": -1.27, "asymmetry": 0.21, "isotope": "17O", "quadrupole_coupling_size_MHz": 0.788, "highest_NQR_line_MHz": 0.234}, "Cl": {"Vzz_1e21_V_per_m2": 10.2, "asymmetry": 0.41, "Vzz_axis": "towards a neighbouring V", "isotope": "35Cl", "quadrupole_coupling_size_MHz": 20.2, "highest_NQR_line_MHz": 10.4}}}, "ground_state": {"method": "r²SCAN+rVV10", "program": "dft", "energy_above_hull_meV_per_atom": 85, "magnetic_order": "ferromagnetic", "kind_of_order_is_decided_in_this_method": false}, "notes_on_the_results": {"notes": ["By Löwdin's projections, Cl's p orbital along the axis of Vzz holds 1.73 electrons, and the two across it 1.92 each on average. These counts move charge from anions to cations, so they compare only between sites with like neighbours, and to about 0.03 electron. In our tests an imbalance of under 0.2 electron followed the gradient poorly.", "Where the asymmetry is near 1, Vzz's sign and axis say little.", "The remaining notes are on the crystal's structure and ground state.", "The crystal's relaxation moved far from the starting structure.", "Its volume ends 8% smaller than in the measured structure from which it began. The calculation leaves out thermal and zero-point expansion.", "The magnetic order is undecided, since the lowest states are too close to rank with confidence."]}, "run_times": {"this_property": ["r²SCAN+rVV10 single point with electric field gradients (70 atoms, 96 k-points, spin-polarised): 58 s on 16 vCPUs (AMD EPYC).", "r²SCAN+rVV10 single point (70 atoms, 96 k-points, spin-polarised): 3.7 min on 16 vCPUs (Intel Xeon).", "Together these used 75 vCPU-minutes."]}}